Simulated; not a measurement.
{"conductor": "Ru (hcp)", "grain_boundary": "asymmetric 53° boundary (12 -10 -2 3)/(-4 -6 10 13)", "guest": "O", "series": ["One O atom in each repeat of the asymmetric 53° boundary (12 -10 -2 3)/(-4 -6 10 13) of Ru (hcp)"], "method_of_the_energies": "Plane-wave PAW DFT in our DFT code, at 0 K, without vibrations or spin–orbit coupling. The periodic cell has 288 atoms, and two boundaries about 15 Å apart, which an inversion makes alike. r²SCAN relaxed its atoms (to 0.015 eV/Å, on a coarser mesh, and without the program's test for saddles) and its third vector. The energies are single points on a mesh of 16 k-points in the whole zone, in a single layer along the normal, with a Gaussian smearing of 0.15 eV extrapolated to none, and with the search for lower electronic states on. Those in PBEsol and RPBE are on r²SCAN's structures, scaled evenly to each method's own bulk volume. The plane waves fade out smoothly around 540 eV in r²SCAN, 510 eV in PBEsol and 510 eV in RPBE. The segregation energy is the cost of moving the guest to the boundary from the perfect crystal, so a negative one favours the boundary. In the perfect crystal the guest has the lowest of 3 forms that r²SCAN relaxed, in holes that a learned potential proposed or in an atom's place. That cell is fixed, and has 144 sites and 66 k-points. Any of the host's atoms that are gained or lost count at the bulk's energy. The clean boundary has the same cutoffs and k-points.", "method_of_the_resistance": "Landauer transmission at zero bias between two semi-infinite perfect crystals, from plane-wave PAW DFT in our DFT code, in r²SCAN, PBEsol and LAK (the meta-GGA of Lebeda, Aschebrock and Kümmel), all on one structure. The junction's potential comes from a slab of 432 atoms, with about 15 Å or more of each crystal, k-points that span 38 Å or more, a Gaussian smearing of 0.1 eV and no search for lower electronic states. Each crystal's potential comes from a bulk run of its own. The plane waves fade out smoothly around 540 eV in r²SCAN, 510 eV in PBEsol and 570 eV in LAK. The conductance per area, G, is averaged over the electrons' energies at 300 K, with the atoms at rest, and is summed over 42 inequivalent k-points in r²SCAN, on a fixed mesh of 10×8. With G₁ and G₂ the perfect crystals' ballistic conductances, the specific resistance is 1/G − (1/G₁ + 1/G₂)/2, a formula that takes the arriving electrons' directions to be randomised. 1 fΩ m² is 10⁻¹⁵ Ω m². The junction is one boundary of the periodic cell, cut midway to the next on each side, and not relaxed again. The program's second, refined self-consistent run was left out.", "structure_found_by": "The clean boundary is the lowest that r²SCAN relaxed after a search on learned potentials. The learned potential PET-MAD relaxed one O atom in each of 181 of the boundary's holes, which gave 161 unlike sites that lie within 4 Å of its plane and beside a disturbed atom. This series takes that potential's three lowest, and others spread evenly over its ranks. This one was number 1 from the lowest, and r²SCAN relaxed it, with no annealing. The guests repeat with the cell.", "tests": "For three lone O and C atoms at such boundaries in Ru and Cu, finer meshes at the boundary changed the segregation energy by at most 0.025 eV (2.5%). A finer sum over k-points, with 15 Å of each crystal in place of 11, changed the added resistance by at most 3% of itself. Thicker grains weren't tested with a guest. Without one, grains about 1.7 times as thick changed the resistance by 7% in MoSi2, by 4% in Cu and by under 2% in seven other conductors. On 15 ordered grain boundaries in 11 conductors, 25 Å of each crystal in the slab changed the resistance by at most 0.5%. As a second code, SIESTA with TBtrans repeated 21 of our smaller general boundaries and faults in PBEsol, on the same structures and by the same formula. Of those, 9 had guests, and all were drawn at random. Our DFT code's whole resistance differed from SIESTA's by a median 0.9%, and by at most 19%.", "lab_check": "We found no usable measurement of what a known amount of an impurity adds to a boundary's resistance. On elemental metals' clean boundaries this method missed its lab check, as in earlier studies, since real polycrystals resisted up to several times as much. These energies haven't been compared with measurements.", "geometry": {"chosen": "At random, from the boundaries with unlike planes on the two sides that fit a small periodic cell, are turned by over 15° and lie over 10° from a symmetric one. It stands for a general boundary, but isn't a draw from a real film's.", "lower grain": {"plane": "(12 -10 -2 3)", "along_x": "[-1 -4 5 -6]"}, "upper grain": {"plane": "(-4 -6 10 13)", "along_x": "[-1 -4 5 -6]"}, "disorientation_deg": 53, "that_smallest_equivalent_rotation's_axis_from_the_boundary's_normal_deg": 54, "largest_strain_of_either_grain_in_the_plane_percent": 0.12, "r²SCAN_lattice_constants_A": [2.704, 2.704, 4.262]}, "guests_per_nm2": 0.77, "segregation_energy_eV": {"r²SCAN": -2.54, "PBEsol": -2.66, "RPBE": -2.38}, "resistance": {"r²SCAN": {"specific_resistance_fOhm_m2": 0.825, "conductance_per_fOhm_m2": 0.687, "perfect_crystal's_ballistic_conductance_per_fOhm_m2": {"lower grain": 1.47, "upper grain": 1.73}, "percent_of_channels_reflected": {"lower grain": 53.1, "upper grain": 60.2}, "percent_that_must_reflect_for_want_of_a_channel_at_the_same_wavevector_of_this_cell": {"lower grain": 0.0, "upper grain": 15.0}, "change_in_the_resistance_on_every_other_k_point_percent": 0.8}, "PBEsol": {"specific_resistance_fOhm_m2": 0.825, "conductance_per_fOhm_m2": 0.6854, "perfect_crystal's_ballistic_conductance_per_fOhm_m2": {"lower grain": 1.46, "upper grain": 1.72}, "percent_of_channels_reflected": {"lower grain": 53.0, "upper grain": 60.1}, "percent_that_must_reflect_for_want_of_a_channel_at_the_same_wavevector_of_this_cell": {"lower grain": 0.0, "upper grain": 15.0}, "change_in_the_resistance_on_every_other_k_point_percent": 0.5}, "LAK": {"specific_resistance_fOhm_m2": 0.834, "conductance_per_fOhm_m2": 0.6831, "perfect_crystal's_ballistic_conductance_per_fOhm_m2": {"lower grain": 1.47, "upper grain": 1.73}, "percent_of_channels_reflected": {"lower grain": 53.5, "upper grain": 60.5}, "percent_that_must_reflect_for_want_of_a_channel_at_the_same_wavevector_of_this_cell": {"lower grain": 0.0, "upper grain": 15.0}, "change_in_the_resistance_on_every_other_k_point_percent": 0.8}}, "its_range_across_methods_as_percent_of_their_mean": 1.1, "resistivity_that_one_such_boundary_across_a_line_every_10_nm_would_add_uOhm_cm": {"r²SCAN": 8.25, "PBEsol": 8.25, "LAK": 8.34}, "the_clean_boundary": {"r²SCAN_energy_J_m2": 2.04, "specific_resistance_fOhm_m2": {"r²SCAN": 0.787, "PBEsol": 0.787, "LAK": 0.795}}, "added_resistance": {"fOhm_m2": {"r²SCAN": 0.038, "PBEsol": 0.038, "LAK": 0.039}, "as_percent_of_the_clean": {"r²SCAN": 4.8, "PBEsol": 4.8, "LAK": 4.9}, "agreement": "Every method has the resistance rise.", "fOhm_m2_on_every_other_k_point": {"r²SCAN": 0.039, "PBEsol": 0.038, "LAK": 0.04}}, "the_boundary": {"about": "In r²SCAN, against the perfect crystal with as many atoms. An atom is disturbed if its dozen or so nearest neighbours lie, as a root mean square, over 0.26 Å from their places on either side. Those counts, the distances and the holes are of the host's atoms alone. A guest's neighbours reach to 1.25 times its shortest bond to another element, allowing for the atoms' sizes.", "guests": [{"height_over_the_boundary's_plane_A": 0.3, "neighbours_A": [["Ru", 1.99], ["Ru", 2.0], ["Ru", 2.03], ["Ru", 2.07]], "Voronoi_volume_A3": 11.4, "Bader_charge_e": -0.97}], "the_guest_in_the_bulk": {"sort": "an added atom", "neighbours_A": [["Ru", 1.88], ["Ru", 1.91], ["Ru", 1.91], ["Ru", 1.91]], "Voronoi_volume_A3": 9.9, "Bader_charge_e": -0.98}, "farthest_that_a_host_atom_moved_A": 0.17, "with_the_guests": {"repeat's_area_A2": 129.8, "excess_volume_A3_per_A2": 0.29, "disturbed_atoms_per_nm2": 33.9, "thickness_of_their_layer_A": 5.7, "change_in_pairs_within_3.24_A_per_nm2": {"Ru–Ru": -16.2}, "shortest_distances_A": {"Ru–Ru": {"here": 2.31, "in_the_bulk": 2.64}}, "roomiest_hole's_distance_to_its_atoms_A": {"here": 2.22, "in_the_bulk": 1.89}}, "clean": {"repeat's_area_A2": 129.8, "excess_volume_A3_per_A2": 0.25, "disturbed_atoms_per_nm2": 33.9, "thickness_of_their_layer_A": 5.7, "change_in_pairs_within_3.24_A_per_nm2": {"Ru–Ru": -14.6}, "shortest_distances_A": {"Ru–Ru": {"here": 2.32, "in_the_bulk": 2.64}}, "roomiest_hole's_distance_to_its_atoms_A": {"here": 2.17, "in_the_bulk": 1.89}}}, "structure": {"repeat_in_the_plane_A": [[11.129, 0.0, 0.0], [1.6223, 11.665, 0.0]], "lower_crystal": {"fills_the_heights_below_A": 0.0, "vectors_A": [[11.129, 0.0, 0.0], [1.6223, 11.665, 0.0], [-1.6306, -4.7782, 0.208]], "atoms_A": [["Ru", 2.94, 4.907, -0.087], ["Ru", 1.634, 3.527, 1.751]]}, "atoms_between_A": [["Ru", 9.813, 6.752, 0.082], ["Ru", 1.307, 0.129, 0.12], ["Ru", 8.185, 1.977, 0.272], ["Ru", 1.296, 7.016, 0.342], ["Ru", 8.173, 8.871, 0.521], ["Ru", 10.807, 2.238, 0.525], ["Ru", 6.546, 4.089, 0.677], ["Ru", 10.781, 9.12, 0.754], ["Ru", 9.16, 4.344, 0.916], ["Ru", 6.518, 10.979, 0.918], ["Ru", 4.904, 6.189, 1.136], ["Ru", 9.146, 11.229, 1.182], ["Ru", 3.267, 1.412, 1.308], ["Ru", 7.528, 6.453, 1.366], ["Ru", 5.875, 1.682, 1.565], ["Ru", 3.247, 8.323, 1.578], ["Ru", 1.656, 3.53, 1.74], ["Ru", 5.868, 8.579, 1.781], ["Ru", 1.613, 10.413, 1.966], ["Ru", 4.285, 3.762, 1.986], ["Ru", 11.13, 5.641, 2.168], ["Ru", 4.231, 10.681, 2.234], ["Ru", 9.503, 0.84, 2.35], ["Ru", 2.616, 5.904, 2.442], ["Ru", 0.994, 1.121, 2.605], ["Ru", 9.502, 7.742, 2.625], ["Ru", 7.84, 2.964, 2.776], ["Ru", 12.099, 8.012, 2.867], ["Ru", 10.485, 3.25, 3.002], ["Ru", 7.842, 9.859, 3.022], ["Ru", 6.255, 5.043, 3.214], ["Ru", 10.465, 10.104, 3.286], ["Ru", 8.88, 5.287, 3.411], ["Ru", 4.568, 0.298, 3.449], ["Ru", 7.156, 0.56, 3.606], ["Ru", 4.575, 7.191, 3.628], ["Ru", 2.958, 2.363, 3.809], ["Ru", 7.173, 7.483, 3.81], ["Ru", 2.892, 9.282, 4.095], ["Ru", 5.578, 2.62, 4.095], ["Ru", 1.339, 4.503, 4.274], ["Ru", 5.523, 9.54, 4.336], ["Ru", 3.991, 4.781, 4.406], ["Ru", 12.396, 11.389, 4.407], ["Ru", 9.129, 1.863, 4.682], ["Ru", 10.871, 6.629, 4.709], ["Ru", 3.852, 11.644, 4.757], ["Ru", 2.285, 6.858, 4.941], ["Ru", 0.647, 2.122, 5.008], ["Ru", 9.15, 8.784, 5.052], ["Ru", 7.555, 3.868, 5.367], ["Ru", 7.453, 10.903, 5.494], ["Ru", 11.763, 9.009, 5.536], ["Ru", 10.19, 4.206, 5.587], ["Ru", 8.504, 6.314, 5.636], ["Ru", 5.924, 6.058, 5.647], ["Ru", 10.019, 11.221, 5.685], ["Ru", 4.233, 1.244, 5.955], ["Ru", 4.189, 8.11, 6.06], ["Ru", 2.836, 3.357, 6.162], ["Ru", 6.863, 8.473, 6.405], ["Ru", 5.383, 3.549, 6.688], ["Ru", 0.451, 0.444, 6.752], ["Ru", 5.023, 10.412, 6.818], ["Ru", 3.773, 5.585, 6.847], ["Ru", 6.832, 1.392, 6.858], ["Ru", 1.228, 5.294, 6.91], ["Ru", 9.365, 1.911, 7.05], ["O", 8.725, 8.903, 7.076], ["Ru", 2.433, 9.674, 7.308], ["Ru", 10.144, 6.364, 7.435], ["Ru", 11.238, 10.869, 7.779], ["Ru", 7.515, 6.017, 7.783], ["Ru", 1.579, 2.474, 7.892], ["Ru", 8.559, 10.697, 7.923], ["Ru", 5.283, 7.273, 8.124], ["Ru", 10.478, 3.888, 8.2], ["Ru", 2.606, 7.19, 8.255], ["Ru", 7.805, 3.563, 8.308], ["Ru", 4.685, 0.292, 8.386], ["Ru", 11.479, 8.387, 8.493], ["Ru", 2.042, 0.026, 8.633], ["Ru", 5.511, 4.82, 8.871], ["Ru", 8.839, 8.063, 8.888], ["Ru", 2.903, 4.543, 9.021], ["Ru", 10.802, 1.214, 9.089], ["Ru", 6.552, 9.426, 9.136], ["Ru", 8.206, 0.974, 9.18], ["Ru", 3.971, 9.141, 9.419], ["Ru", 11.84, 5.834, 9.464], ["Ru", 5.918, 2.28, 9.528], ["Ru", 9.215, 5.552, 9.72], ["Ru", 3.277, 2.043, 9.84], ["Ru", 1.716, 10.378, 9.842], ["Ru", 10.218, 10.106, 10.053], ["Ru", 6.896, 6.829, 10.131], ["Ru", 0.987, 3.28, 10.264], ["Ru", 4.242, 6.579, 10.336], ["Ru", 7.89, 11.372, 10.426], ["Ru", 9.486, 3.01, 10.494], ["Ru", 1.969, 7.851, 10.672], ["Ru", 5.297, 11.126, 10.691], ["Ru", 7.213, 4.267, 10.875], ["Ru", 10.487, 7.579, 10.894], ["Ru", 1.352, 0.724, 11.108], ["Ru", 4.612, 3.995, 11.115], ["Ru", 8.21, 8.845, 11.282], ["Ru", 9.86, 0.44, 11.34], ["Ru", 2.317, 5.265, 11.508], ["Ru", 5.59, 8.591, 11.529], ["Ru", 7.551, 1.719, 11.648], ["Ru", 10.829, 5.015, 11.771], ["Ru", 3.323, 9.835, 11.898], ["Ru", 4.947, 1.466, 11.926], ["Ru", 8.544, 6.28, 12.154], ["Ru", 11.812, 9.579, 12.157], ["Ru", 2.654, 2.722, 12.325], ["Ru", 5.924, 6.012, 12.384], ["Ru", 9.512, 10.834, 12.541], ["Ru", 11.157, 2.468, 12.576], ["Ru", 3.63, 7.293, 12.758], ["Ru", 6.899, 10.587, 12.783], ["Ru", 8.873, 3.721, 12.95], ["Ru", 1.009, 7.025, 12.998], ["Ru", 3.002, 0.18, 13.152], ["Ru", 6.25, 3.472, 13.19], ["Ru", 9.846, 8.294, 13.366], ["Ru", 1.994, 11.576, 13.401], ["Ru", 3.956, 4.731, 13.589], ["Ru", 7.224, 8.032, 13.612], ["Ru", 9.191, 1.181, 13.787], ["Ru", 1.354, 4.467, 13.823], ["Ru", 4.944, 9.294, 13.992], ["Ru", 6.589, 0.927, 14.01], ["Ru", 10.187, 5.734, 14.217], ["Ru", 2.324, 9.035, 14.234], ["Ru", 4.299, 2.185, 14.394], ["Ru", 7.57, 5.476, 14.457], ["Ru", 11.158, 10.293, 14.616], ["Ru", 1.673, 1.924, 14.654], ["Ru", 5.268, 6.737, 14.831], ["Ru", 8.54, 10.036, 14.86], ["Ru", 10.515, 3.188, 15.031], ["Ru", 2.651, 6.48, 15.069]], "upper_crystal": {"fills_the_heights_above_A": 15.153, "vectors_A": [[11.129, 0.0, 0.0], [1.6223, 11.665, 0.0], [-5.8868, -3.5539, 0.2078]], "atoms_A": [["Ru", 3.964, 4.733, 13.577], ["Ru", 2.657, 6.482, 15.067]]}}, "run_times": ["relaxations of the guest in the boundary's holes, on the learned potential PET-MAD (288 atoms): 645 s on 32 vCPUs (Intel Xeon).", "r²SCAN relaxation of the boundary with its guest, in our DFT code (288 atoms): 18 s on one H200.", "r²SCAN single points of the grains' perfect crystals, in our DFT code, 2 runs (2 atoms): 6 to 27 s each on one H200.", "r²SCAN relaxation of the clean boundary, in our DFT code (286 atoms): 12 s on one H200.", "relaxations of the guest in the perfect crystal's holes, on the learned potential PET-MAD (145 atoms): 95 s on 16 vCPUs (Intel Xeon).", "r²SCAN relaxation of the guest in the perfect crystal, in our DFT code, 3 runs (144 to 145 atoms): 184 to 344 s each on 16 vCPUs (AMD EPYC).", "r²SCAN single point of the perfect supercell, in our DFT code (144 atoms): 56 s on 16 vCPUs (AMD EPYC).", "r²SCAN single point of the guest in the perfect crystal, in our DFT code (145 atoms): 90 s on one H200.", "r²SCAN single point of the perfect supercell, in our DFT code (144 atoms): 72 s on one H200.", "PBEsol relaxation of the bulk, in our DFT code (2 atoms): 8 s on 16 vCPUs (AMD EPYC).", "PBEsol single point of the guest in the perfect crystal, in our DFT code (145 atoms): 56 s on one H200.", "PBEsol single point of the perfect supercell, in our DFT code (144 atoms): 40 s on one H200.", "RPBE relaxation of the bulk, in our DFT code (2 atoms): 9 s on 16 vCPUs (AMD EPYC).", "RPBE single point of the guest in the perfect crystal, in our DFT code (145 atoms): 57 s on one H200.", "RPBE single point of the perfect supercell, in our DFT code (144 atoms): 44 s on one H200.", "r²SCAN single point of the bicrystal with its guests, in our DFT code (288 atoms): 111 s on one H200.", "PBEsol single point of the bicrystal with its guests, in our DFT code (288 atoms): 57 s on one H200.", "PBEsol single points of the grains' perfect crystals, in our DFT code (2 atoms): 13 s on one H200.", "RPBE single point of the bicrystal with its guests, in our DFT code (288 atoms): 62 s on one H200.", "RPBE single points of the grains' perfect crystals, in our DFT code (2 atoms): 12 s on one H200.", "r²SCAN single point of the bicrystal, in our DFT code (286 atoms): 119 s on one H200.", "PBEsol single point of the bicrystal, in our DFT code (286 atoms): 53 s on one H200.", "RPBE single point of the bicrystal, in our DFT code (286 atoms): 68 s on one H200.", "r²SCAN transmission in our DFT code, 2 runs (431 to 432 atoms): 467 to 468 s each on one H200.", "PBEsol transmission in our DFT code, 2 runs (431 to 432 atoms): 419 to 424 s each on one H200.", "LAK transmission in our DFT code, 2 runs (431 to 432 atoms): 505 to 527 s each on one H200.", "r²SCAN relaxation of the boundary with its guests taken out again, in our DFT code (286 atoms): 16 s on one H200."]}